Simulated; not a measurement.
{"formula": "La2Pd3AgZn4", "space_group": "P-4m2", "property": "Bader charges", "method": {"name": "r²SCAN, with Bader's analysis of the density", "program": "our DFT code", "known_error": "In our tests on over 100 crystals, our DFT code's and VASP's mean charges of an element differed by 0.01 e in the median, and by about 0.3 e at most, in perchlorates, where our DFT code's match a calculation with all the electrons."}, "notes": ["Sites are numbered by element in the order of the structure's list, and are given only where an element's atoms differ by 0.05 e or more.", "A Bader charge is not an oxidation state: in a salt it's usually smaller, and in an alloy it also counts how the atoms share the space.", "Our own script averages the atoms' charges, and gives any maximum of the density on a bond between two like atoms of a non-metal or metalloid to those atoms.", "Electrons between the atoms, as in an electride, count as an atom's unless the density has a maximum there."], "structure": {"cell": {"a": 4.269, "c": 10.786}, "sites": [["La", "2g", 0, 0.5, 0.2544], ["Pd", "1a", 0, 0, 0], ["Pd", "2g", 0, 0.5, 0.6319], ["Ag", "1b", 0.5, 0.5, 0], ["Zn", "1c", 0.5, 0.5, 0.5], ["Zn", "1d", 0, 0, 0.5], ["Zn", "2g", 0, 0.5, 0.8668]], "relaxed_in": "r²SCAN", "starting_structure": "a calculated one from the Alexandria database"}, "values": {"mean_charges_e": {"La": 1.58, "Pd": -0.96, "Ag": -0.45, "Zn": 0.04}, "charges_of_unlike_sites_e": {"Pd1": -0.75, "Pd2": -1.07, "Zn1": 0.11, "Zn2": 0.1, "Zn3": -0.02}, "mean_basin_volumes_Å3": {"La": 22.7, "Pd": 22.7, "Ag": 20.7, "Zn": 15.7}}, "ground_state": {"method": "r²SCAN", "program": "our DFT code", "energy_above_hull_meV_per_atom": 42, "magnetic_order": "none"}, "run_times": {"this_property": ["Our DFT code, r²SCAN single point with Bader charges (10 atoms, 432 k-points): 69 s on 4 vCPUs (Intel Xeon)."]}}